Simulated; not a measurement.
{"compound": "Os(C5Me5)(C10H11)", "formula": "C20H26Os", "g_per_mol": 456.7, "ligands_with_charges_guessed_from_their_bond_lengths": {"C5Me5": "Cc1c(C)c(C)[c-](C)c1C, bound by 5 C in the start", "C10H11": "[CH2-]C(C)=Cc1ccccc1, bound by 5 C in the start"}, "crystal": "This packing is hypothetical. The start is the measured structure of Ru(C5Me5)(C10H11) (at 100 K, Glöckner et al., 2011, doi:10.1039/c1dt11436k; COD 7017103), with its Ru replaced by Os. A real crystal of the compound, if there is one, may pack or join in another way, which would probably make it less volatile. As it's used here, it's in P2_1/c and is made of molecules, with 4 C20H26Os in a primitive cell.", "method": "Plane-wave PAW DFT in VASP 6.6.1, at 520 eV, without spin–orbit coupling. rev-vdW-DF2 relaxed the crystal, with its cell and in its starting symmetry unless a mode at Γ proved clearly unstable, and the free molecule. r²SCAN-D4, r²SCAN+rVV10 and, in all but the dearest crystals, PBE0-D4 are single points on those structures. The compound is taken to stay this crystal and to evaporate whole: melting, other crystal forms, the loss of a ligand and decomposition weren't calculated, so a value doesn't show that it can be sublimed. Each molecule is in a cube that keeps it over 9 Å from its images, with a dipole correction. The crystal's k-mesh is 2×2×1 for its energies, in a primitive cell of 7.1×13.3×17.8 Å, and repeats over at least 10.5 Å for its relaxation. PBE0's exact exchange is cut off at 7 Å in both phases. No larger or smaller molecule was tried in the vapour. Its vibrations weren't calculated, so it has no vapour pressure, and the crystal's stability is untested.", "known_errors": ["In a check against measurements, rev-vdW-DF2 met our marks for enthalpies and temperatures, but missed our mark for changes between like compounds. They're mostly halides, carbonyls, cyclopentadienyls and β-diketonates, with no amide or alkoxide. Some vibrations, single points and gases' shapes were redone after its first scores.", "On 69 measured crystals the enthalpy's mean error was 13% in rev-vdW-DF2, 13% in r²SCAN-D4, 19% in r²SCAN+rVV10 and 11% in PBE0-D4, with biases of +8%, +3%, +17% and +3%. Part of that is the measurements', as two of one compound differ by 13% on average, in the 39 that have several. In rev-vdW-DF2 the change between 92 like pairs was off by 14 kJ/mol (81% of its mean size), with the right sign in 40 of the 53 changes of 10 kJ/mol or more.", "On 29, the kelvins at which a measured pressure is reached were off by 8%, 12%, 8% and 12%, in that order of methods, and the pressures by a mean 1.0, 1.6, 1.0 and 1.7 powers of ten. For the 16 metal-organics, hypothetical packings included, log10 of the calculated pressure over the measured one averaged +1.2, +1.9, +0.1 and +2.4, and 9 M(acac)3's entropies of sublimation were 12 to 20% too high, which r²SCAN+rVV10's high enthalpies offset.", "Hypothetical packings were off by 24% in 25 enthalpies and 15% in 6 temperatures, in rev-vdW-DF2. The worst temperature, ZrBr4's, was off by -44%.", "A second DFT program, our DFT code, repeated 44 early crystals' static energies on the same structures. It differed by a mean 1.5% in r²SCAN+rVV10, but was always lower in rev-vdW-DF2: by 4 to 7% for compounds with carbon, and by up to 18% for halides.", "In small crystals, 680 eV (six tested) or finer grids (five) moved the static energies by 0.6% at most. Another 3 Å on the least vacuum and the mesh's least repeat (eleven) moved them by up to 0.3%, or 2% in SbI3. A larger cell for the vibrations moved six crystals' entropies by up to 1.6%, and their lowest optical modes by up to 7%, but in 39 whose first cell had forces of over 0.04 eV/Å it moved the entropy by up to 6%, and in 17 of those a low mode by 10 to 58%. ", "For a random 30 early molecules of over 35 atoms, a longer search of the gas's shapes, from another seed, gained at most 0.6 kJ/mol (0.3% of the static energy). "], "spin": {"net_unpaired_electrons": "0", "about": "No other spin of the crystal's own molecule was calculated."}, "sublimation": [{"change": "Os(C5Me5)(C10H11), crystal → Os(C5Me5)(C10H11), gas", "static_energy_kJ_per_mol": {"rev-vdW-DF2": 121.1, "r²SCAN-D4": 108.0, "r²SCAN+rVV10": 125.7, "PBE0-D4": 104.1, "range": "21.6 kJ/mol, 19% of their mean size"}, "enthalpy_at_298_K_kJ_per_mol_guessed_as_2RT_less": {"rev-vdW-DF2": 116.1, "r²SCAN-D4": 103.0, "r²SCAN+rVV10": 120.8, "PBE0-D4": 99.2, "range": "21.6 kJ/mol, 20% of their mean size"}}], "parts_of_the_first_static_energy_kJ_per_mol": {"parting_the_rigid_molecules_in_rev-vdW-DF2": 123.6, "their_relaxing_in_the_gas_in_rev-vdW-DF2": -2.5, "the_D4_term_of_r²SCAN-D4": 76.7, "the_D4_term_of_PBE0-D4": 122.7}, "in_rev-vdW-DF2": {"mean_bonds_Å": {"relaxed_crystal": {"Os–C": 2.215}, "gas": {"Os–C": 2.215}}, "crystal": {"density_g_per_cm3": 1.861, "short_contacts_between_molecules_Å": {"C···H": 2.64, "H···H": 2.15, "C···C": 3.49}, "space_group": "P2_1/c", "hall_symbol": "-P 2ybc", "cell_Å_and_degrees": [13.315, 7.102, 17.783, 90.0, 104.279, 90.0], "fractional_sites": "Os 0.2773 0.3925 0.1091; C 0.1134 0.5323 0.2605; C 0.0338 0.5373 0.1897; C 0.2135 0.5755 0.2600; C 0.0578 0.5773 0.1211; C 0.2940 0.5943 0.9453; C 0.1382 0.0910 0.9818; C 0.1086 0.0901 0.1564; C 0.3794 0.1305 0.9920; C 0.3301 0.1300 0.2719; C 0.5000 0.1591 0.1719; C 0.3803 0.6183 0.0915; C 0.2441 0.6209 0.1898; C 0.1872 0.6259 0.0430; C 0.1631 0.6160 0.1176; C 0.2881 0.6197 0.0282; C 0.2207 0.1228 0.0546; C 0.2076 0.1191 0.1328; C 0.3306 0.1426 0.0591; C 0.3092 0.1379 0.1855; C 0.3850 0.1516 0.1406; H 0.0930 0.4986 0.3148; H 0.9536 0.5067 0.1909; H 0.2731 0.5811 0.3148; H 0.9974 0.5810 0.0668; H 0.2267 0.5171 0.9101; H 0.3651 0.5186 0.9425; H 0.2962 0.7332 0.9177; H 0.1364 0.9416 0.9640; H 0.1512 0.1766 0.9334; H 0.0610 0.1265 0.9895; H 0.0416 0.1421 0.1118; H 0.1090 0.1669 0.2102; H 0.0955 0.9393 0.1662; H 0.4020 0.9839 0.9835; H 0.3256 0.1771 0.9377; H 0.4498 0.2176 0.0009; H 0.3282 0.9826 0.2914; H 0.2710 0.2085 0.2929; H 0.4067 0.1884 0.3002; H 0.5211 0.2321 0.2282; H 0.5374 0.2340 0.1319; H 0.5336 0.0158 0.1808; H 0.4513 0.5791 0.0742; H 0.3941 0.7309 0.1349; H 0.3076 0.7214 0.1968; H 0.1213 0.6089 0.9924"}, "gas": {"Os(C5Me5)(C10H11)": {"search": "The learned potential OrbMol-v2 relaxed 24 shaken starts, with any groups turned, and no other isomer tried. DFT relaxed the shape that it has in the crystal's start, and the potential's lowest. They ended within 0.3 kJ/mol. One ring was then turned halfway to its next atom and it was relaxed again, which gained under 0.3 kJ/mol, if anything.", "ligand_atoms_at_bonding_distance": "Os has 10 C", "dipole_D": 2.11, "structure_Å": "Os 0.000 -0.027 -0.317; C 2.143 -1.804 2.538; C 2.657 -0.472 2.641; C 1.722 -2.281 1.327; C 2.665 0.355 1.555; C 0.943 1.916 -2.833; C -1.219 2.973 0.457; C -0.656 0.935 2.865; C -2.564 1.296 -1.944; C -1.592 -1.961 1.946; C -2.763 -1.757 -1.026; C 0.650 -0.588 -2.313; C 1.712 -1.467 0.138; C 1.966 0.884 -0.777; C 2.159 -0.084 0.275; C 1.223 0.699 -1.985; C -1.403 1.487 0.414; C -1.172 0.575 1.509; C -1.994 0.732 -0.682; C -1.598 -0.739 1.088; C -2.105 -0.656 -0.255; H 2.141 -2.452 3.418; H 3.048 -0.120 3.599; H 1.417 -3.327 1.229; H 3.053 1.375 1.635; H 0.935 2.845 -2.240; H -0.022 1.817 -3.349; H 1.720 2.017 -3.611; H -2.120 3.472 0.858; H -1.031 3.383 -0.546; H -0.370 3.252 1.098; H 0.022 1.801 2.820; H -0.093 0.105 3.314; H -1.485 1.192 3.549; H -3.650 1.474 -1.841; H -2.096 2.256 -2.206; H -2.424 0.611 -2.794; H -2.506 -1.997 2.565; H -0.726 -1.975 2.623; H -1.560 -2.879 1.340; H -2.348 -2.738 -0.756; H -2.624 -1.625 -2.108; H -3.850 -1.783 -0.828; H -0.090 -0.553 -3.124; H 1.277 -1.480 -2.376; H 1.878 -2.012 -0.789; H 2.256 1.912 -0.534"}}}, "run_times": ["r²SCAN single point on a molecule, to choose its spin, in VASP (47 atoms): 77 s on 16 vCPUs (AMD EPYC).", "rev-vdW-DF2 relaxation of a crystal and its cell in VASP (188 atoms): 1,938 s on 16 vCPUs (AMD EPYC).", "single points on a crystal, up to r²SCAN+rVV10, in VASP (188 atoms): 701 s on 16 vCPUs (AMD EPYC).", "single points on a crystal, up to PBE0, in VASP (188 atoms): 2,664 s on 16 vCPUs (AMD EPYC).", "rev-vdW-DF2 single point on a molecule in its crystal's shape, in VASP (47 atoms): 130 s on 16 vCPUs (Intel Xeon).", "a search of a molecule's shapes, with the learned potential OrbMol-v2 (47 atoms): 162 s on 8 vCPUs (AMD EPYC).", "rev-vdW-DF2 relaxation of a molecule in VASP, 3 runs (47 atoms): 1,068 to 1,705 s each on 16 vCPUs (AMD EPYC).", "single points on a molecule, up to r²SCAN+rVV10, in VASP (47 atoms): 276 s on 16 vCPUs (Intel Xeon).", "single points on a molecule, up to PBE0, in VASP (47 atoms): 194 s on 16 vCPUs (Intel Xeon)."]}